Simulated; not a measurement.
{"formula": "ScInO3", "space_group": "P6_3/mmc", "property": "elastic stiffness", "method": {"name": "r²SCAN, from the stresses under strains of about 1% with the atoms relaxed, at 0 K", "program": "dft", "known_error": "In our tests of r²SCAN on semiconductors and insulators without moments, the bulk modulus was typically 6% from the measured one (167 crystals), and the shear modulus 4%, mostly too high (57)."}, "notes": ["The constants are the independent ones, in Voigt's notation, with x along a and y in the plane of a and b.", "The first three moduli are a polycrystal's, as Hill's means of Reuss's and Voigt's bounds, and they give the sound speeds and the Debye temperature. The hydrostatic bulk modulus is a single crystal's, in the limit of zero pressure. The minimum conductivity is Cahill's estimate of what vibrations alone would carry in the same solid fully disordered, at high temperature, and isn't the crystal's.", "An elastically stable crystal can still have unstable vibrations.", "The remaining notes are on the crystal's structure and ground state.", "The gap in r²SCAN is typically 20 to 30% too narrow, by our tests."], "caution": "The crystal's structure or ground state is in some doubt; see the notes after the results.", "structure": {"cell": {"a": 3.434, "c": 12.532}, "sites": [["Sc", "2c", "1/3", "2/3", 0.25], ["In", "2a", 0, 0, 0], ["O", "2b", 0, 0, 0.25], ["O", "4f", "1/3", "2/3", 0.0814]], "relaxed_in": "r²SCAN", "starting_structure": "a calculated one from the Alexandria database"}, "values": {"bulk_modulus_GPa": 171, "shear_modulus_GPa": 65.0, "young_modulus_GPa": 173, "poisson_ratio": 0.33, "elastically_stable": true, "elastic_constants_GPa": {"C11": 275, "C12": 177, "C13": 96.8, "C33": 262, "C44": 69.9}, "density_g_per_cm3": 5.39, "hydrostatic_bulk_modulus_GPa": 169, "bulk_modulus_bounds_GPa": [169, 173], "shear_modulus_bounds_GPa": [62.8, 67.3], "universal_anisotropy_index": 0.38, "bulk_over_shear_modulus": 2.63, "young_moduli_along_x_y_z_GPa": [156, 156, 221], "linear_compressibilities_along_x_y_z_per_TPa": [1.66, 1.66, 2.59], "longitudinal_sound_speed_km_per_s": 6.92, "transverse_sound_speed_km_per_s": 3.47, "mean_sound_speed_km_per_s": 3.9, "debye_temperature_K": 496, "minimum_lattice_thermal_conductivity_W_per_m_K": 1.4}, "ground_state": {"method": "r²SCAN", "program": "dft", "energy_above_hull_meV_per_atom": 89, "magnetic_order": "none"}, "notes_on_the_results": {"notes": ["The remaining notes are on the crystal's structure and ground state.", "Another structure of this formula, one from OQMD in space group R-3, lies 52 meV per atom below the crystal."]}, "run_times": {"this_property": ["r²SCAN relaxation in a fixed cell for the elastic constants, 3 runs (10 atoms, 243 k-points): from 11 s (1 step) to 16 s (3 steps) on 4 vCPUs (AMD EPYC), summing to 40 s.", "r²SCAN relaxation in a fixed cell for the elastic constants, 2 runs (10 atoms, 243 k-points, 4 steps): 10 to 12 s each on 16 vCPUs (AMD EPYC).", "Together these used 8.5 vCPU-minutes."]}}